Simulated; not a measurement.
{"property": "adsorption energy", "adsorbate": "B2H6", "adsorbate_name": "diborane", "adsorbate_formula": "H6B2", "surface": "a free sheet of graphene", "series": ["Adsorption of B2H6 on layered materials, changing the material"], "definition": "The energy of the slab with one adsorbate, less those of the relaxed clean slab and the free adsorbate, so that a negative one means binding. It has no zero-point, thermal or spin–orbit term.", "method": "Plane-wave PAW DFT, with a dipole correction and Gaussian smearing of 0.2 eV, extrapolated to none. r²SCAN+rVV10 relaxed the slabs at a cutoff of 570 eV with a shifted 3×3 mesh. rev-vdW-DF2 and RPBE-D3 are self-consistent single points on those structures, at 510 eV. D3 is the dftd3 library's, with zero damping for RPBE. The free adsorbate is in a box, at Γ with 0.01 eV of smearing. The DFT code's cutoffs are the middle of a smooth edge, and its single points have its search for lower electronic states. The slab's runs have no spin.", "slab": "The sheet has the bulk crystal's lattice, and one atom is held so that it can't drift. Its cell has 50 C, and one adsorbate on one side, which is 0.77 per nm².", "search": "The learned potential PET-MAD with D3 and another learned potential proposed poses from 240 starts and 48 further moves. DFT took a few steps in 5 trials, and went on to relax 3. The search was for the whole molecule, and didn't look for its reactions, whose products may lie much lower. Starts were put in contact, so a barrier may lie between the gas and a structure here.", "known_errors": "Against 9 measured energies of hydrocarbons, N₂ and CO on graphite or graphene, r²SCAN+rVV10 passed our check. It missed them by 0.01 eV on average (3% of their mean), and changes between like cases by 0.02 eV (7%). The other methods' errors in the energies were 6% in rev-vdW-DF2 and 6% in RPBE-D3. None of those adsorbates had B, so this case counts as unchecked. In 76 adsorptions of molecules on silicon and, less often, its oxide and nitride, mostly weak ones, the mean differences from our values corrected to CCSD(T) were 8% (0.05 eV) for r²SCAN+rVV10, 10% for rev-vdW-DF2, 12% for ωB97M-V, 15% for RPBE-D3 and 17% for HSE06-D3. In 70 random cases, two searches that were at least as thorough as this one differed by over 0.05 eV in five (by up to 1.2 eV, or about 50%), and in a sixth only one of them found a minimum with the molecule whole. So a lower structure is missed in a few per cent or more. In 25 cases, 1.3 to 2 times the area moved the energy by 0.02 eV on average (1%), and 0.19 at most. In 27 cases on nine crystalline faces, a slab half as thick again moved it by 0.01 eV on average (1%) and 0.08 at most, but on rutile TiO₂(110) the thickness moved it by up to 0.3 eV (12%).", "adsorption_energy_eV": {"r²SCAN+rVV10": -0.24, "rev-vdW-DF2": -0.25, "RPBE-D3": -0.25}, "agreement": "The 3 functionals agree on the sign. They span 0.01 eV, or 4% of r²SCAN+rVV10's value.", "in_r²SCAN+rVV10": {"geometry": {"about": "A bond here is a distance within 0.4 Å of the sum of two covalent radii, or 0.3 Å with H.", "binding": "No atom of it is within bonding distance of the surface, and it has no ordinary hydrogen bond.", "pair_that_comes_nearest_to_a_bond_ang": {"adsorbate H to surface C": 2.77}, "height_of_its_lowest_B_over_the_outermost_C_ang": 3.33, "its_most_changed_bonds_free_and_adsorbed_ang": {"B–H": [[1.313, 1.317], [1.313, 1.309], [1.313, 1.317], [1.313, 1.31]]}, "largest_move_in_the_slab_but_for_H_ang": {"C": 0.02}, "shortest_distance_to_its_periodic_images_ang": 8.72}, "parts_of_the_energy_eV": {"straining_the_slab": 0.0, "straining_the_adsorbate": 0.0, "joining_the_two_in_those_shapes": -0.24}, "rVV10's_term_within_the_whole_eV": -0.15, "bader_charges_e": {"net_on_the_adsorbate's_atoms": -0.01}, "dipole_of_the_free_adsorbate_debye": 0.0, "work_function_clean_and_covered_eV": [4.27, 4.31], "structure": {"about": "In Å, from the slab's nearest atom, with z along the outward normal.", "cell_ang": [[12.274, 0.0, 0.0], [-6.137, 10.629, 0.0], [0.0, 0.0, 21.0]], "adsorbate": ["B -0.01 -0.52 3.36", "H 1.02 0.07 3.35", "H 0.00 -1.41 2.39", "H -1.06 0.04 3.35", "B 0.01 -2.28 3.37", "H -1.03 -2.87 3.37", "H 0.00 -1.39 4.35", "H 1.05 -2.84 3.37"], "nearest_atoms_of_the_slab": ["C 0.00 0.00 0.00", "C -1.23 -0.71 0.00", "C -1.23 -2.13 0.00", "C 1.23 -0.71 0.00", "C 0.00 -2.83 0.00", "C 1.23 -2.13 0.00", "C -2.46 0.00 0.01", "C 2.46 0.00 0.01", "C 2.46 -2.83 0.01", "C -2.46 -2.83 0.02", "C 0.00 1.42 0.02", "C 0.00 -4.25 0.02", "C -2.46 1.42 0.02", "C 2.46 1.42 0.02", "C 2.46 -4.25 0.02", "C -2.46 -4.25 0.03"]}}, "orbital_levels_from_the_vacuum_eV": {"about": "An empty level within 1.2 eV of the vacuum is left out.", "r²SCAN+rVV10": {"free_adsorbate": {"highest_filled": -8.14, "lowest_empty": -1.6}}}, "runs_below": "They are those on the slab with its adsorbate, and any that ran out of memory. The references' had like inputs, and are left out with their warnings. The first steps were stopped after six on purpose, which the DFT code can call a failure.", "run_times": ["relaxations with a learned potential, and not DFT (58 atoms): 24 s on one shared H100.", "search for poses with the learned potential PET-MAD-S 1.6.0 and D3 (58 atoms): 765 s on 16 vCPUs (AMD EPYC).", "r²SCAN+rVV10 first steps from several poses in the DFT code, 2 runs (58 atoms): 76 to 1,522 s each on 8 vCPUs (AMD EPYC, Intel Xeon).", "r²SCAN+rVV10 relaxation, 3 runs (58 atoms): 29 to 441 s each on 8 vCPUs (AMD EPYC, Intel Xeon).", "r²SCAN+rVV10 single point, 2 runs (58 atoms): 31 to 112 s each on 8 vCPUs (AMD EPYC, Intel Xeon).", "rev-vdW-DF2 and RPBE single points (58 atoms): 39 s on 8 vCPUs (AMD EPYC)."]}